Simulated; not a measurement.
{"formula": "RuTeSe", "space_group": "P2_1/c", "property": "elastic stiffness", "method": {"name": "r²SCAN, from the stresses under strains of about 1% with the atoms relaxed, at 0 K", "program": "dft", "known_error": "In our tests of r²SCAN on semiconductors and insulators without moments, the bulk modulus was typically 6% from the measured one (167 crystals), and the shear modulus 4%, mostly too high (57)."}, "notes": ["The constants are the independent ones, in Voigt's notation, with x along a and y in the plane of a and b.", "The first three moduli are a polycrystal's, as Hill's means of Reuss's and Voigt's bounds, and they give the sound speeds and the Debye temperature. The hydrostatic bulk modulus is a single crystal's, in the limit of zero pressure. The minimum conductivity is Cahill's estimate of what vibrations alone would carry in the same solid fully disordered, at high temperature, and isn't the crystal's.", "An elastically stable crystal can still have unstable vibrations.", "The values leave out spin–orbit coupling."], "caution": "The crystal's structure or ground state is in some doubt; see the notes after the results.", "values": {"bulk_modulus_GPa": 126, "shear_modulus_GPa": 80.7, "young_modulus_GPa": 199, "poisson_ratio": 0.24, "elastically_stable": true, "elastic_constants_GPa": {"C11": 244, "C12": 59.6, "C13": 62.7, "C22": 282, "C23": 57.1, "C33": 249, "C44": 73.9, "C55": 60.5, "C66": 86.5, "C15": 14.8, "C25": -3.3, "C35": -3.9, "C46": -21.5}, "density_g_per_cm3": 8.21, "hydrostatic_bulk_modulus_GPa": 125, "bulk_modulus_bounds_GPa": [125, 126], "shear_modulus_bounds_GPa": [77.6, 83.9], "universal_anisotropy_index": 0.41, "bulk_over_shear_modulus": 1.56, "young_moduli_along_x_y_z_GPa": [217, 259, 225], "linear_compressibilities_along_x_y_z_per_TPa": [2.83, 2.39, 2.76], "longitudinal_sound_speed_km_per_s": 5.33, "transverse_sound_speed_km_per_s": 3.13, "mean_sound_speed_km_per_s": 3.47, "debye_temperature_K": 377, "minimum_lattice_thermal_conductivity_W_per_m_K": 0.86}, "structure": {"cell": {"a": 6.434, "b": 6.222, "c": 6.444, "beta": 105.36}, "sites": [["Ru", "4e", 0.2413, 0.0063, 0.2459], ["Te", "4e", 0.3533, 0.6285, 0.1435], ["Se", "4e", 0.14, 0.1292, 0.8572]], "relaxed_in": "r²SCAN", "starting_structure": "a calculated one from the Alexandria database"}, "ground_state": {"method": "r²SCAN", "program": "dft", "energy_above_hull_meV_per_atom": 22, "magnetic_order": "none"}, "notes_on_the_results": {"notes": ["The remaining notes are on the crystal's structure and ground state.", "Another structure of this formula, one from the Materials Project in space group P2_13, lies 6 meV per atom below the crystal.", "Without spin–orbit coupling, a narrow gap in r²SCAN of a compound of Sb, Te, Hg or Tl can be too wide as well as too narrow."]}, "run_times": {"this_property": ["r²SCAN relaxation in a fixed cell for the elastic constants, 8 runs (12 atoms, 240 k-points): from 30 s to 94 s (both of those: 4 steps) on 16 vCPUs (Intel Xeon), summing to 8.1 min."]}}